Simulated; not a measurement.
{"molecule": "AlHMe", "what": "The cross section and rate for the ionisation of hydrido(methyl)aluminium by electrons, with its polarisability, in the gas", "formula": "CH4Al", "ligands": {"Me": "methyl"}, "about": "Each species is calculated as one molecule in vacuum, in its lowest form found. Molecules are chosen to fill series, and some have never been made.", "series": ["The ions of MHMe, in the gas", "The ions of AlMeX, in the gas", "The ions of AlHX, in the gas", "The ions of AlHₙMe, in the gas", "The ions of AlH₂₋ₙMeₙ, in the gas", "The ions of AlHMeₙ, in the gas"], "method": {"structure": "The lowest form found of the neutral, a doublet, from starts that the learned potential OrbMol-v2 proposed. It was relaxed in ωB97X-D3(BJ), in PySCF.", "cross_section": "The binary-encounter-Bethe (BEB) model of Kim and Rudd (Phys. Rev. A 50, 3954), a formula with no fitted constant, on the binding and kinetic energies of Hartree–Fock orbitals from PySCF 2.15.1. Those are in def2-TZVP. The level with the largest share (97%) of the orbital that ωB97X-D3(BJ)'s ion lacks is moved to ωB97M-V's vertical ionisation energy, as is any that lies above that, and the others keep Hartree–Fock's energies, which are often too deep. The rates depend strongly on those levels, so they're rougher than the peak. It's the total over all the ions that a collision gives, but leaves out excitation followed by autoionisation. Orbitals of like energies are listed together. Atoms beyond Ne have that basis uncontracted, and SBKJC core potentials, after Huo and Kim (Chem. Phys. Lett. 319, 576). Ionisation from those cores is left out.", "on_G₀W₀'s_levels": "The same sum, on ωB97X-D3(BJ)'s orbitals in that basis, with their binding energies from PySCF's G₀W₀ (density-fitted, by analytic continuation), and with no level moved. Each estimates a band of the photoelectron spectrum, without spin–orbit coupling, though beyond about 20 eV a real band often breaks up into satellites. Levels that DFT puts deeper than 40 eV only keep DFT's energies, and are marked so. A level's make-up is Löwdin's, in the free atoms' orbitals. Each spin has levels of its own, which only roughly stand for the ion's multiplets.", "dipole_and_polarisability": "ωB97M-V without its VV10 term, in PySCF, with all electrons in x2c-TZVPPall and diffuse functions. The polarisability is the electronic part alone, from the dipole in small static fields."}, "checks_against_measurements": ["On 13 measured peak cross sections of main-group molecules (etchants, CO2 and halides of Si, Ga, Ge and Sn), BEB on Hartree–Fock's levels is off by a mean of 1.54 Å² (20.6%), and it misses the limits that were set beforehand (20% in values, 50% in their differences, and 85% of those with the right sign). Its mean signed error is -9.8%, and its largest is 3.71 Å². Its differences between related molecules are 38% off, and 10 of the 11 that are clearly not zero have the right sign. On those 13, BEB on G₀W₀'s levels is off by 22.7%, and misses the limits too. On 7 more (alcohols, oxides of nitrogen and C2H2), which are too few to judge, the two are off by 12.5% and 20.6%, or 16.1% and 19.5% with a rough value for SiMe4.", "The rates, and the cross sections away from the peak, aren't checked.", "On 240 measured photoelectron bands up to 20 eV, of 50 small closed-shell molecules with no metal (matched in order), G₀W₀ is off by a mean of 0.24 eV (1.6%) and at most 1.0 eV, which passes the limit of 3% that was set beforehand. On 58 measured first bands of closed shells, many with heavy atoms, G₀W₀ is off by a mean of 0.15 eV (1.3%) and at most 0.5 eV, which passes the limit of 3% that was set beforehand. Radicals' aren't checked.", "On 16 measured polarisabilities (of hydrides, halides, three metallocenes and OsO4), ωB97M-V is off by a mean of 0.31 Å³ (3.6%), which passes the limit of 6% that was set beforehand, as do its trends. It had no case like this one, so this counts as unchecked."], "vertical_ionisation_energy_eV": {"ωB97M-V": 7.26, "PBE0-D3(BJ)": 7.48, "r²SCAN-D4": 7.53, "B2GP-PLYP-D3(BJ)": 7.38, "CCSD(T)": 7.38}, "Hartree–Fock_orbitals_[binding_eV,kinetic_eV,electrons]": [[7.9, 11.8, 1, "moved to the ionisation energy"], [10.8, 20.3, 1], [11.4, 20.9, 1], [13.5, 13.6, 1], [14.5, 14.9, 1], [14.7, 24.6, 3], [14.9, 21.9, 1], [25.0, 31.9, 2], [304.6, 435.9, 2]], "BEB_cross_section_Å²": {"8 eV": 0.182, "10 eV": 0.664, "12 eV": 1.17, "15 eV": 2.08, "20 eV": 3.93, "30 eV": 6.01, "50 eV": 7.21, "70 eV": 7.15, "100 eV": 6.59, "200 eV": 4.85, "500 eV": 2.69, "1000 eV": 1.59}, "its_peak": {"eV": 57, "Å²": 7.25}, "BEB_rate_coefficient_for_Maxwellian_electrons_m³_per_s": {"kT = 2 eV": {"value": 7.2e-16, "with_the_methods'_highest_and_lowest_ionisation_energies": [6.1e-16, 7.2e-16]}, "kT = 3 eV": {"value": 3.6e-15, "with_the_methods'_highest_and_lowest_ionisation_energies": [3.3e-15, 3.6e-15]}, "kT = 5 eV": {"value": 1.7e-14, "with_the_methods'_highest_and_lowest_ionisation_energies": [1.5e-14, 1.7e-14]}, "kT = 10 eV": {"value": 6.6e-14, "with_the_methods'_highest_and_lowest_ionisation_energies": [6.4e-14, 6.6e-14]}}, "on_G₀W₀'s_levels": {"G₀W₀_levels_[binding_eV,kinetic_eV,electrons,make-up]": [[7.7, 12.3, 1, "53% Al 3p, 25% Al 3s"], [10.5, 20.9, 1, "44% C 2p, 31% H 1s"], [10.9, 21.3, 1, "44% C 2p, 33% H 1s"], [13.1, 14.2, 1, "33% Al 3s, 33% H 1s"], [13.8, 17.8, 1, "39% C 2p, 32% H 1s"], [14.1, 24.7, 3, "58% C 2p, 37% H 1s"], [14.2, 19.5, 1, "44% C 2p, 36% H 1s"], [22.1, 32.7, 2, "52% C 2s, 39% H 1s"], [278.8, 435.5, 2, "99% C 1s", "DFT's"]], "BEB_cross_section_Å²": {"8 eV": 0.0638, "10 eV": 0.482, "12 eV": 1.02, "15 eV": 2.08, "20 eV": 4.02, "30 eV": 6.24, "50 eV": 7.5, "70 eV": 7.44, "100 eV": 6.86, "200 eV": 5.04, "500 eV": 2.79, "1000 eV": 1.65}, "its_peak": {"eV": 57, "Å²": 7.55}, "BEB_rate_coefficient_for_Maxwellian_electrons_m³_per_s": {"kT = 2 eV": 5.7e-16, "kT = 3 eV": 3.3e-15, "kT = 5 eV": 1.6e-14, "kT = 10 eV": 6.7e-14}, "agreement": "Its first level, at 7.69 eV, is 6% above ωB97M-V's vertical ionisation energy. Its peak is 4% above that on Hartree–Fock's levels, and its rate at kT = 3 eV is 11% below theirs."}, "in_ωB97M-V": {"dipole_moment_D": 0.66, "mean_polarisability_Å³": 8.41}, "atoms_in_ωB97X-D3(BJ)_Å": "Al 0.000 0.000 0.000; H -0.445 -1.461 0.494; C 0.520 0.196 -1.885; H -0.317 -0.110 -2.524; H 1.352 -0.483 -2.103; H 0.817 1.207 -2.171", "run_times": ["ωB97X-D3(BJ) relaxations of a neutral species, with its vibrations, and its single points in four functionals and with spin–orbit coupling, and its ions at that structure, its Hartree–Fock orbitals and its dipole in small fields, in PySCF (6 atoms): 151 s on 4 vCPUs (AMD EPYC).", "ωB97X-D3(BJ) single points of a neutral and its cation, with the neutral's Hartree–Fock orbitals and G0W0 levels, in PySCF (6 atoms): 12 s on 4 vCPUs (AMD EPYC)."]}